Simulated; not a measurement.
{"formula": "Mn2As", "space_group": "P4/nmm", "property": "surface energy and work function", "of": {"face": "(1 0 1)", "termination": "Mn, with Mn at 0.57 Å and As at 1.33 Å beneath it as cut"}, "method": {"name": "r²SCAN on a slab", "program": "dft", "known_error": "In our r²SCAN tests on four faces of Fe and Ni, work functions were 0.25 to 1.0 eV too low, and Fe's mean surface energy matched measurement; other magnets' are untested."}, "notes": ["The slab was started in the crystal's magnetic order, and no other was tried at the face.", "The surface stress is rough: in our test on one face of a metal, it went from 0.8 to 1.9 N/m with the mesh and the thickness.", "The moments are sizes, for each element's outermost atoms, however deep those lie. Each is within a sphere whose radius is about 0.4 of its atom's shortest bond, so a change in that bond at the face changes the value by that alone.", "The cut breaks 28.0 Mn–Mn (2.74 to 2.83 Å) and 21.0 Mn–As (2.56 to 2.76 Å) bonds per nm², for the two new faces together.", "The slab is bare and stoichiometric. A learned potential (PET-OMat) chose its cut and starting positions, from which r²SCAN relaxed it. A reconstruction may have been missed, and no other thickness was tried.", "The remaining notes are on the crystal's structure and ground state.", "r²SCAN can give a metal moments that are too large, or that the real one lacks, and can choose the wrong order.", "r²SCAN's large moments on Mn made several metals' volumes over 5% too large in our tests."], "caution": "The crystal's structure or ground state is in some doubt; see the notes after the results.", "structure": {"origin_choice": 2, "cell": {"a": 3.868, "c": 6.292}, "sites": [["Mn", "2a", 0.75, 0.25, 0], ["Mn", "2c", 0.25, 0.25, 0.328], ["As", "2c", 0.25, 0.25, 0.7322]], "relaxed_in": "r²SCAN", "starting_structure": "a measured one from the Crystallography Open Database", "slab": {"atoms": 48, "thickness_A": 13.2, "surface_cell": {"a": 3.87, "b": 14.77, "gamma": 90.0}}}, "values": {"surface_energy_J_per_m2": 1.19, "work_function_eV": 3.16, "tensile_surface_stress_averaged_over_directions_N_per_m": -1.2, "outer_atoms_move_out_from_slab_middle_A": {"Mn": -0.59}, "moment_within_spheres_of_topmost_atoms_μB": {"Mn": 3.87}, "their_moment_within_spheres_in_the_crystal_μB": {"Mn": 3.99}}, "ground_state": {"method": "r²SCAN", "program": "dft", "energy_above_hull_meV_per_atom": 0, "magnetic_order": "antiferromagnetic", "kind_of_order_is_decided_in_this_method": false}, "notes_on_the_results": {"notes": ["Another cut of this face gives 1.27 J/m².", "The remaining notes are on the crystal's structure and ground state.", "Its volume ends 6% larger than in the measured structure from which it began, which is beyond the usual error.", "The magnetic order is undecided, since the lowest states are too close to rank with confidence."]}, "run_times": {"this_property": ["The learned potential PET-OMat, first guess at the structure, which DFT may not use (12 atoms): 10 s on 4 vCPUs (AMD EPYC).", "The learned potential PET-OMat, screening and relaxations of candidate slabs, 3 runs (at most 96 atoms): from 37 s (1 face) to 3.6 min (12 faces) on 16 vCPUs, summing to 5.1 min.", "r²SCAN relaxation in a fixed cell, 4 runs (spin-polarised, cell with vacuum): from 12 s (12 atoms, 100 k-points, 4 steps) to 2.6 min (48 atoms, 30 k-points, 6 steps) on 16 vCPUs (AMD EPYC), summing to 5.1 min.", "r²SCAN single point, 7 runs (spin-polarised): from 22 s (12 atoms, 196 k-points, cell with vacuum) to 2.4 min (48 atoms, 56 k-points, cell with vacuum) on 16 vCPUs (AMD EPYC), summing to 7.9 min.", "Together these used 4.8 vCPU-hours.", "These runs were for 4 cuts of its faces together."]}}